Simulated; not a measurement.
{"formula": "GeF3", "space_group": "P4_2/mcm", "property": "refractive index and optical absorption", "method": {"name": "r²SCAN by independent particles, moved to HSE06's gap, without excitons, local fields, phonons or spin–orbit coupling", "program": "dft", "known_error": "In our tests on 54 crystals with direct gaps over 1.2 eV, it missed the refractive index measured below the gap by 3% on average, while Abbe numbers were about a quarter too high, and absorption near the edge was often only half the measured."}, "notes": ["The onsets rest on HSE06's gap, which is too narrow in such halides, and leave out excitons, which lower a real edge and so take back part of that error. In our tests on five, that gap lay from 1.5 eV under the measured edge of absorption to 0.3 above it.", "The remaining notes are on the crystal's structure and ground state.", "The gap of a halide in r²SCAN is typically 25 to 35% too narrow, by our tests."], "caution": "The crystal's structure or ground state is in some doubt; see the notes after the results.", "values": {"refractive_index_at_long_wavelengths": 1.67, "electronic_permittivity": 2.78, "refractive_index_at_589_nm": 1.69, "refractive_index_at_589_nm_by_polarisation": {"across c": 1.7, "along c": 1.69}, "birefringence_at_long_wavelengths": 0.009, "birefringence_at_589_nm": 0.008, "abbe_number": 38, "onset_of_direct_absorption_at_1_per_μm_eV": 5.85, "onset_above_band_gap_eV": 0.43, "onset_of_direct_absorption_at_10_per_μm_eV": 5.89, "direct_absorption_at_589_nm_per_μm": 0, "efficiency_of_an_ideal_solar_cell_0.5_μm_thick_by_direct_absorption_percent": 0.0}, "structure": {"cell": {"a": 4.68, "c": 8.794}, "sites": [["Ge", "2a", 0, 0, 0], ["Ge", "2d", 0.5, 0.5, 0.25], ["F", "4i", 0.2709, 0.2709, 0], ["F", "8o", 0.1969, 0.1969, 0.3564]], "relaxed_in": "r²SCAN", "starting_structure": "a guess, made by putting other elements into another crystal's structure, and relaxing or resizing it with learned potentials"}, "ground_state": {"method": "r²SCAN", "program": "dft", "energy_above_hull_meV_per_atom": 52, "magnetic_order": "none"}, "notes_on_the_results": {"notes": ["Every transition is moved up by 0.95 eV, which makes the least direct gap 5.42 eV, as in HSE06. That is also its band gap.", "The transition across r²SCAN's least direct gap, at X, is forbidden or nearly so: its Kane energy 2|p|²/m is under 0.01 eV. The first transition at that point whose mean Kane energy is 1 eV or more lies 0.64 eV higher.", "Direct absorption that is under 1 per μm, but can still matter in a thick piece, begins at the least direct gap of 5.42 eV.", "Some polarisation reaches 1 per μm at 5.84 eV, and at 6.02 eV all of them do, a spread of 0.18 eV. By axis, it is first reached at 6.02 eV across c and 5.84 eV along c.", "Up to 12 eV, the mean ε₂, smoothed by 0.1 eV, has peaks of 3.2 at 6.6 eV, 5.0 at 7.7 eV and 2.3 at 10.8 eV.", "The remaining notes are on the crystal's structure and ground state.", "Another structure of this formula, one built by analogy in space group Fm-3m, lies 18 meV per atom below the crystal."]}, "run_times": {"this_property": ["HSE06 single point with band energies (16 atoms, 32 k-points, bands at 1 k-point): 11 s on 16 vCPUs (AMD EPYC).", "r²SCAN single point with independent-particle optics (16 atoms, 100 k-points, 50-point k-mesh for the optics, 114 bands, k·p interpolation between the k-points): 39 s on 4 vCPUs (AMD EPYC).", "r²SCAN single point with independent-particle optics (16 atoms, 100 k-points, 1 k-point for the optics, 27 empty bands): 11 s on 4 vCPUs (AMD EPYC).", "Together these used 6.3 vCPU-minutes."]}}